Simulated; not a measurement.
{"formula": "Na2CeNpN4", "space_group": "P2/m", "property": "altermagnetism and spin splitting", "method": {"name": "r²SCAN", "program": "dft", "known_error": "Its classing of a given order agreed with a second analysis for all 137 antiferromagnets in our tests, so it is as sure as the calculated order and structure."}, "notes": ["The values leave out spin–orbit coupling.", "The remaining notes are on the crystal's structure and ground state.", "A partly filled 5f shell has several states in r²SCAN, and a calculation can end in one that is up to 0.1 eV per atom above the lowest, with another gap and another ranking of the magnetic orders.", "The moments on neptunium are the spins alone, without the orbital moment, which opposes the spin and is usually as large or larger. The real moments on neptunium, and their order, may be quite different, or they may vanish.", "r²SCAN puts the filled 5f levels of neptunium too high and the empty ones too low, so the real gap may be much wider than r²SCAN's.", "With spin–orbit coupling a gap in r²SCAN is usually too narrow, so it needn't be nearer the real one than the gap without.", "r²SCAN can choose the wrong magnetic order, or give one to a crystal that really has none."], "structure": {"cell": {"a": 5.918, "b": 3.551, "c": 6.045, "beta": 109.39}, "sites": [["Na", "1a", 0, 0, 0], ["Na", "1f", 0, 0.5, 0.5], ["Ce", "1e", 0.5, 0.5, 0], ["Np", "1g", 0.5, 0, 0.5], ["N", "2m", 0.3184, 0, 0.7384], ["N", "2n", 0.3113, 0.5, 0.2841]], "relaxed_in": "r²SCAN", "starting_structure": "a calculated one from the Alexandria database"}, "values": {"is_altermagnet": false, "largest_spin_moment_within_a_sphere_μB": 1.08}, "ground_state": {"method": "r²SCAN", "program": "dft", "energy_above_hull_meV_per_atom": 0, "magnetic_order": "antiferromagnetic"}, "notes_on_the_results": {"notes": ["In the calculated order, spins are opposed in all of the Np–Np pairs at 3.55 Å. The real crystal's pattern can be another.", "It isn't an altermagnet, since a translation takes one spin's atoms to the other's, which makes the two spins' bands the same at every k-point. None of the orders that were searched is one."]}}